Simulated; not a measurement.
{"formula": "Ag2ClF", "space_group": "Cmce", "property": "Bader charges", "method": {"name": "r²SCAN, with Bader's analysis of the density", "program": "our DFT code", "known_error": "In our tests on over 100 crystals, our DFT code's and VASP's mean charges of an element differed by 0.01 e in the median, and by about 0.3 e at most, in perchlorates, where our DFT code's match a calculation with all the electrons."}, "notes": ["A Bader charge is not an oxidation state: in a salt it's usually smaller, and in an alloy it also counts how the atoms share the space.", "Our own script averages the atoms' charges, and gives any maximum of the density on a bond between two like atoms of a non-metal or metalloid to those atoms.", "The remaining notes are on the crystal's structure and ground state.", "r²SCAN puts Cu's and Ag's filled d levels too high, so such a compound's gap is typically 1 to 2 eV too narrow, and can close."], "values": {"mean_charges_e": {"Ag": 0.65, "Cl": -0.55, "F": -0.74}, "mean_basin_volumes_Å3": {"Ag": 20.4, "Cl": 24.5, "F": 14.2}}, "structure": {"cell": {"a": 5.943, "b": 15.231, "c": 7.033}, "sites": [["Ag", "8e", 0.25, 0.1884, 0.25], ["Ag", "8f", 0, 0.0501, 0.7287], ["Cl", "8f", 0, 0.179, 0.9237], ["F", "8f", 0, 0.0801, 0.3884]], "relaxed_in": "r²SCAN", "starting_structure": "a calculated one from the Alexandria database"}, "ground_state": {"method": "r²SCAN", "program": "our DFT code", "energy_above_hull_meV_per_atom": 38, "magnetic_order": "none"}, "run_times": {"this_property": ["Our DFT code, r²SCAN single point with Bader charges (16 atoms, 120 k-points): 42 s on 4 vCPUs (Intel Xeon)."]}}